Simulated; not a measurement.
{"formula": "BaZrTeO6", "space_group": "P-31c", "property": "orbital make-up of the electronic states", "method": {"name": "r²SCAN, with Löwdin's projections of the states", "program": "our DFT code", "known_error": "In our tests on 61 crystals, our DFT code and VASP agreed within 0.05 eV on a centre and 1 point on a share nine times in ten, but another choice of orbitals often changes a share by 10 to 60% of itself, and typically moves a centre by 0.1 eV, or by 0.3 for an early metal's d and 0.7 for a metal's p."}, "notes": ["Our DFT code projects the states on free atoms' orbitals, made orthogonal by Löwdin's method, and our own script averages over energy, so counts and shares are approximate.", "A shell's centre is the mean energy of the middle 80% of its filled states, over all its element's atoms, and its marks are the means around their 10% and 90% points. Its count includes its share of the bonds, so a formally empty shell has one too.", "What a shell has below the lowest energy that is counted, as in the 2s bands of N, O and F, is left out, so its count can be short.", "Energies are from the valence-band top, and states are counted down to −12 eV, or −17 for Ba 5p and Te 5s. A shell may have gaps between its marks, so its centre is a mean and needn't be a level. Weight in a distant band can pull a mark far out, and the centre too.", "The shares of the highest filled and the lowest empty state are means over any states that are degenerate with them. Those within 0.3 eV can differ, since a flatter band nearby can outweigh that state.", "The rest of the states lies in shells that aren't named, such as most elements' outer s, or in no orbital, as between the atoms. Most metals' empty p shells aren't projected on, so their neighbours' counts and shares take in part of that weight.", "The empty d shell of Ba is projected on for the shares, and not for the counts.", "The d shell of Ba is wide enough to take in part of the neighbours' states, so its weight in the filled states can be too high.", "These states are calculated without spin–orbit coupling, which would split Ba 5p and Te 5p.", "The remaining notes are on the crystal's structure and ground state.", "The gap in r²SCAN is typically 20 to 30% too narrow, by our tests."], "values": {"filled_shells": {"Ba 5p": {"electrons_per_atom": 5.9, "centre_eV": -9.89, "lower_mark_eV": -10.1, "upper_mark_eV": -8.7}, "Zr 4d": {"electrons_per_atom": 1.7, "centre_eV": -2.63, "lower_mark_eV": -4.9, "upper_mark_eV": -1.0}, "Te 5s": {"electrons_per_atom": 0.7, "centre_eV": -8.47, "lower_mark_eV": -9.7, "upper_mark_eV": -8.2}, "Te 5p": {"electrons_per_atom": 1.2, "centre_eV": -4.73, "lower_mark_eV": -5.0, "upper_mark_eV": -4.0}, "O 2p": {"electrons_per_atom": 5.0, "centre_eV": -1.78, "lower_mark_eV": -4.8, "upper_mark_eV": -0.4}}, "shares_within_0.3_eV_of_the_valence_band_top_percent": {"O 2p": 96, "Ba 5d": 1, "Zr 4d": 1, "the rest": 3}, "shares_within_0.3_eV_of_the_conduction_band_bottom_percent": {"Zr 4d": 33, "O 2p": 25, "Te 5s": 23, "the rest": 19}, "shares_of_the_highest_filled_state_percent": {"O 2p": 95, "the rest": 5}, "shares_of_the_lowest_empty_state_percent": {"Zr 4d": 27, "O 2p": 23, "Te 5s": 21, "the rest": 29}}, "structure": {"cell": {"a": 5.452, "c": 11.33}, "sites": [["Ba", "2b", 0, 0, 0], ["Zr", "2c", "1/3", "2/3", 0.25], ["Te", "2d", "2/3", "1/3", 0.25], ["O", "12i", 0.0236, 0.3977, 0.6527]], "relaxed_in": "r²SCAN", "starting_structure": "a calculated one from the Alexandria database"}, "ground_state": {"method": "r²SCAN", "program": "our DFT code", "energy_above_hull_meV_per_atom": 12, "magnetic_order": "none"}, "notes_on_the_results": {"notes": ["The highest energy at which Ba 5p holds most of the states is −9.77 eV, and the next band begins 1.00 eV above that."]}, "run_times": {"this_property": ["Our DFT code, r²SCAN single point with density of states, 2 runs (18 atoms, 108 k-points, 720-point k-mesh for the density of states): 17 to 18 s each on 16 vCPUs (AMD EPYC).", "Of these, the runs added for the analysis of the shells (methods run: r²SCAN) used 4.5 vCPU-minutes.", "Of these, the runs added for the analysis of the band edges (methods run: r²SCAN) used 4.8 vCPU-minutes.", "A calculation may also rest on runs that weren't added for it."]}}